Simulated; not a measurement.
{"formula": "PdPuO4", "space_group": "P2_1/c", "property": "relaxed structure and formation energy", "method": {"name": "r²SCAN", "program": "dft", "known_error": "On compounds of Pa to Cm in our tests, with or without rVV10, it missed over 50 measured formation enthalpies by 0.07 to 0.08 eV per atom and 147 volumes by 2.2% on average."}, "notes": ["A learned potential took the relaxation's first steps, and DFT finished it. No distortion of lower symmetry was looked for, except any that an order of spins or orbitals brings, so the crystal may be unstable against one.", "The values with spin–orbit coupling rest on a further run, with no atom moved and the spins started along c. All the others leave it out. With Pa to Cm we haven't tested the coupling's effect on the formation energy against measurement, and it can differ much between functionals and between programs.", "The hull is built from a list of measured and predicted phases of these elements, in the same method. Most of those were relaxed by a learned potential and then loosely by DFT, which in a few left the potential's cell as it was.", "In our tests the cohesive energies of 22 transition metals missed by 0.4 eV per atom on average, and a compound carries its elements' errors in proportion.", "In our tests the cohesive energies of Th to Cm missed by up to 1 eV per atom.", "The density takes Pu's mass number as 244.", "A label such as O1 counts that element's sites, in the structure's order.", "Our list of phases has no other structure of this formula, so none was compared.", "A partly filled 5f shell has several states in r²SCAN, and a calculation can end in one that is up to 0.1 eV per atom above the lowest, with another gap and another ranking of the magnetic orders.", "The moments on plutonium are the spins alone, without the orbital moment, which opposes the spin and is usually as large or larger. The real moments on plutonium, and their order, may be quite different, or they may vanish.", "Plutonium has no stable isotope, so this crystal is radioactive.", "Its gap is called direct or indirect in the zone of the magnetic cell, which is twice as large as the crystal's primitive cell and folds its bands. r²SCAN puts the filled 5f levels of plutonium too high and the empty ones too low, so the real gap may be much wider than r²SCAN's, as it was by 1.5 to 2 eV in our tests of three dioxides.", "Its two gaps alone don't show whether spin–orbit coupling has inverted the bands.", "With spin–orbit coupling a gap in r²SCAN is usually too narrow, unless the bands are inverted, so it needn't be nearer the real one than the gap without.", "r²SCAN can choose the wrong magnetic order, or give one to a crystal that really has none."], "caution": "Some of these results are doubtful; see the notes after them.", "values": {"formation_energy_eV_per_atom": -1.907, "energy_above_hull_meV_per_atom": 107, "cohesive_energy_eV_per_atom": 5.02, "band_gap_eV": 0.38, "gap_is_direct": false, "least_direct_gap_eV": 0.56, "density_g_per_cm3": 8.55, "volume_Å3_per_atom": 13.41, "magnetic_order": "antiferromagnetic", "kind_of_order_is_decided_in_this_method": true, "net_moment_μB_per_formula_unit": 0.0, "formation_energy_with_spin_orbit_eV_per_atom": -1.96, "band_gap_with_spin_orbit_eV": 0.25, "dimensions_of_bonding": 3, "is_polar": false, "nearest_neighbours_Å": {"Pd–O": 2.0, "Pu–O": 2.03}, "neighbours": {"Pd": "6 O (2 at 2.00, 2 at 2.08 and 2 at 2.25 Å) [PdO₆ octahedron, uneven bonds, angles 82 to 98°]", "Pu": "6 O (2 at 2.03, 2 at 2.10 and 2 at 2.26 Å) [PuO₆ octahedron, uneven bonds, angles 81 to 99°]", "O1": "1 Pu at 2.03 Å and 2 Pd at 2.08 and 2.25 Å", "O2": "1 Pd at 2.00 Å and 2 Pu at 2.10 and 2.26 Å"}, "shortest_distances_of_other_pairs_Å": {"Pd–Pu": 3.11, "Pd–Pd": 3.96, "Pu–Pu": 3.96}, "lowest_mixture_of_other_formulas": [{"formula": "PdO2", "space_group": "Pnnm", "share_of_atoms": 0.5, "formation_energy_eV_per_atom": -0.449, "structure_is_by_analogy": true}, {"formula": "PuO2", "space_group": "Fm-3m", "share_of_atoms": 0.5, "formation_energy_eV_per_atom": -3.581, "structure_is_from": "the Materials Project"}], "energy_above_that_mixture_meV_per_atom": 107}, "structure": {"cell": {"a": 5.83, "b": 5.109, "c": 6.056, "beta": 116.86}, "sites": [["Pd", "2a", 0, 0, 0], ["Pu", "2d", 0.5, 0, 0.5], ["O", "4e", 0.1548, 0.1862, 0.3423], ["O", "4e", 0.3439, 0.6767, 0.6495]], "relaxed_in": "r²SCAN", "before_relaxation": {"source": "a calculated one from the Alexandria database", "space_group": "P2_1/c", "cell": {"a": 5.96, "b": 5.26, "c": 6.178, "beta": 118.63}, "sites": [["Pd", "2a", 0, 0, 0], ["Pu", "2d", 0.5, 0, 0.5], ["O", "4e", 0.166, 0.1731, 0.3422], ["O", "4e", 0.3476, 0.6854, 0.6574]]}}, "notes_on_the_results": {"notes": ["Through its 6 O, Pd shares edges with 2 Pu, and corners with 4 Pd (Pd–O–Pd 132°) and 4 Pu. Through its 6 O, Pu shares edges with 2 Pd, and corners with 4 Pd and 4 Pu (Pu–O–Pu 131°).", "The formation energy is relative to fcc Pd (ferromagnetic in r²SCAN, unlike the real metal; the moments lower that metal by about 10 meV per Pd atom), distorted δ-Pu (not its usual form, antiferromagnetic in r²SCAN, unlike the real metal) and O₂ molecules.", "In its magnetic order, a distortion shifts atoms by up to 0.01 Å, which is averaged out in the structure that is given.", "A run with spin–orbit coupling can settle in several states, so it was started both afresh and from the saved density of a run without the coupling. The start from the density gives the values with the coupling, since it ended 21 meV per Pu atom below the fresh start, which had a gap of 0.39 eV. These starts can't rule out a still lower state. Each run that read the density was on the DFT code, and its time includes a repeat of the run that saved it."]}, "run_times": {"relaxation_and_ground_state": ["The learned potential PET-OMat, first guess at the structure, which DFT may not use (12 atoms): 12 s on 4 vCPUs (Intel Xeon).", "r²SCAN single point, 2 runs (12 atoms): 45 s (192 k-points, light settings) and 79 s (60 k-points, spin-polarised) on 4 vCPUs (Intel Xeon).", "r²SCAN single point, 46 runs (spin-polarised): from 27 s (12 atoms, 192 k-points, light settings) to 9.6 min (24 atoms, 96 k-points, light settings) on 16 vCPUs, summing to 2.1 h.", "r²SCAN single point, 2 runs (spin-polarised): 5.8 min (12 atoms, 560 k-points) and 6.6 min (24 atoms, 288 k-points) on 32 vCPUs (Intel Xeon).", "r²SCAN relaxation, 9 runs (spin-polarised): from 2.7 min (12 atoms, 240 k-points, 3 steps) to 11 min (12 atoms, 560 k-points, 9 steps) on 16 vCPUs (Intel Xeon), summing to 53 min.", "r²SCAN relaxation (12 atoms, 240 k-points, spin-polarised, 2 steps): 3.0 min on 32 vCPUs (Intel Xeon).", "r²SCAN single point with band energies, 3 runs (24 atoms, 288 k-points, spin-polarised): from 10 min (bands at 143 k-points) to 13 min (bands at 65 k-points) on 32 vCPUs (Intel Xeon), summing to 37 min.", "r²SCAN single point with band energies (24 atoms, 50 k-points, bands at 17 k-points, spin-polarised): 3.8 min on 16 vCPUs (Intel Xeon).", "r²SCAN+SOC single point with band energies, 4 runs (24 atoms, 50 k-points): from 26 min (bands at 17 k-points) to 82 min (with a search for the band edges over many further k-points) on 16 vCPUs (Intel Xeon), summing to 2.9 h.", "Together these used 124 vCPU-hours."]}}